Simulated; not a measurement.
{"title": "Selective deposition: a molecule's loss from a full layer of BuSH [butanethiol] on amorphous WO₃ with 4.1 OH per nm² (a model of tungsten's native oxide), by heat", "notation": "A star marks what is bound to the surface. Where an atom or a bond is called the face's, it may be the layer's.", "scope": "Only a few sorts of loss were searched, and “the by-product” is whatever leaves the layer. The molecule's going back as it came isn't among them. A step that takes a proton of the face's was tried only for a molecule with one nearby. No other isomer of what leaves was searched.", "series": [{"series": "Selective deposition: a molecule's loss from a layer of BuSH [butanethiol] on each surface, by heat", "what_changes": "the surface"}, {"series": "Selective deposition: a molecule's loss from a layer of each inhibitor on amorphous WO₃ with 4.1 OH per nm² (a model of tungsten's native oxide), by heat", "what_changes": "the inhibitor"}], "method": {"slab": "The slab is a free film of fixed area, which a learned potential quenched from the melt, gave three split water molecules on top, and annealed. r²SCAN+rVV10 then relaxed it, and found no lower form in three anneals of 2 ps from 700 K. Its lower part is held, and its back is bare. It carries a layer of C₄H₉S from BuSH, held by S–W bonds, in place of some of the face's OH (BuSH + OH* → C₄H₉S* + H₂O), with 6 in the cell, or 4.1 per nm². Learned potentials proposed that packing, and it's full by our own criterion. For each sort of loss up to three molecules were tried, from the half that the potential finds better held (or the nearest pairs, for a disulfide), and the easiest is given. A weaker one may go sooner, and the last ones later. For this record DFT relaxed all but the 41 held atoms of the slab's 177 (W₂₄C₂₄H₅₄S₆O₆₉), in a periodic cell of 13.00 by 13.00 Å at 120° (1.46 nm²) that is 32.5 Å high.", "dft": "Plane-wave PAW DFT, with a cutoff of 540 eV (around which the plane waves fade out), the Γ point alone, Gaussian smearing of 0.01 eV and a dipole correction. Each gas is one molecule in a box, at the same cutoff. Structures were converged on r²SCAN+rVV10's own forces, to 0.03 eV/Å unless a doubt says otherwise, by our optimiser, in which a learned potential only chooses the next point. Each energy is then a single point with a search for lower electronic states, magnetic ones included. The values in HSE06-D3(BJ), optB88-vdW, rev-vdW-DF2 and ωB97M-V are such single points on r²SCAN+rVV10's structures, and not those methods' own minima or saddles.", "search_for_reactions": "The sorts of reaction were chosen by rule, from the molecule's groups and the face's sites. Each was searched with the potential PET-MAD (PET-MAD-S 1.6, learned from r²SCAN without spin), with D3(BJ) added, from many conformers at a few sites of each kind, by climbing from half-made bonds and by driving them. DFT followed the likeliest paths of the likeliest sorts, going by their tops and by how firmly their products are held. A product is its own path's, and a lower one may lie at another site. A saddle has a negative curvature in DFT, and was followed down on both sides. No barrier was searched for between the layer and a path's own start. A lower path, or another reaction altogether, may exist.", "warnings": "The optimiser's points go through the program's interface for dynamics, which can warn of a trajectory's energy whenever the search jumps to an unrelated structure. A real change of electronic state at a given structure shows against its single point, and is then listed as a doubt.", "states": "All of these are r²SCAN+rVV10's, unless a key names another method. An atom's number is its place in the cell, and a bonded neighbour is any atom within about 1.3 times the sum of the covalent radii, which at a saddle can be a mere contact. Energies count from the surface before the step, with any arriving gas far away. An imaginary wavenumber is from DFT's curvature along a direction that the optimiser's model gave, so its size is a lower limit. A slab's gap and edges are those of the whole thin slab at its k-points, surface states and underside included, so they aren't the material's own. Where a molecule has no bound empty level, its LUMO is a state of its box. The dipole is the whole cell's, and is positive where its positive end is on top. Lists of vibrations hold the other atoms still, and so can give a smaller imaginary one. Positions are those of the molecule and the atoms that hold it, with the vacuum along +z."}, "known_errors": ["This method's transition states missed our check against measurements: r²SCAN+rVV10 put 18 of 19, mostly of small molecules on silicon and metals, lower against the gas than experiments do, and was off by 0.38 eV on average (76% of their mean size, or 3.7 decades in a rate at 250 °C), and rev-vdW-DF2 by 0.30 eV (59%). A second check judged r²SCAN+rVV10's mean errors by pass marks that we fixed beforehand. Its measurements are mostly of small molecules, and its desorptions mostly of weakly bound ones, near 200 K. The 55 free-energy barriers to desorption from metals were 22% off, mostly too high, which passes, but is no better than guessing one value for all (rev-vdW-DF2 was 30% off, mostly too low, and misses). Without Au and Ag r²SCAN+rVV10's error is 32%, which would miss. The 31 on bare oxides and graphite were 18% off, which passes (rev-vdW-DF2 was 29% off, and misses). The 20 prefactors of desorption were 1.5 decades off, mostly too high, which only just passes, but is no better than guessing one value for all. The 16 free-energy barriers to a first reaction on metals were 26% off, mostly too low, which misses (rev-vdW-DF2 was 26% off, mostly too low, and misses). The 14 free-energy barriers to a layer's decomposition on metals were 51% off, mostly too high, which misses, and is no better than guessing one value for all (rev-vdW-DF2 was 50% off, and misses). The worst was four times too high, in a perfect layer that left its fragments no free site, and 3 more layers gave no value. The 10 chances that a precursor reacts at a collision were 4.2 decades off, too high in 8, which misses, and is no better than guessing one value for all (rev-vdW-DF2 was 4.0 decades off, too high in 8, and misses). About half of those references are our estimates from the dose that saturates a face, whereas the calculation is for its best site. The 12 chances that H₂ or CH₄ reacts at a collision with a metal were 1.6 decades off, too high in 12, which passes (rev-vdW-DF2 was 1.0 decades off, too high in 10, and passes). The 43 full layers' densities were 27% off, which misses. On metals the outcome was right for 42 of 43 molecules that react on heating, and 18 of 27 that leave whole, which misses. Another 5 of its slowest cases hadn't ended. No rate was checked for a precursor of Mo, Ru or Hf, on a native oxide, or for any precursor on a layer.", "Outside the rates, energies are electronic ones, extrapolated to no smearing, with no zero-point, thermal or entropy terms and no spin–orbit coupling. They hold for this slab and coverage, and the slab's size wasn't varied for this case.", "The layer is one small, perfect patch, and its neighbours' rearranging adds noise to every energy. A molecule beside a gap, a step or an earlier loss may go much sooner. One that has made further bonds to the face or to its neighbours, which this layer leaves out, may go much later.", "These are calculated steps on ideal slabs, and no forecast of whether or where a film grows, even where the methods agree. A rule that we built on such steps called 22 of 50 published cases of selective deposition rightly (44%), where always saying “no selectivity” gets 25."], "doubts": ["This is one patch of 1.5 nm² of one glass, whose sites differ from each other and from other patches'. All of its W is W(VI), where a real native oxide has lower oxides and the metal beneath it, which can take or give electrons.", "Some of these results are doubtful; see the notes after them."], "reactions": [{"sort": "loss of an alkene", "equation": "C₄H₉S* → C₄H₈ + S* + H*", "reacting_bonds": {"where_the_path's_search_began": "with a hydrogen going to an O atom bonded to one W, for the third molecule that was tried", "bonds_to_form": ["H119–O51"], "bonds_to_break": ["S112–C111", "C110–H119"]}, "outcome": "One saddle was found on the path.", "values": [{"quantity": "energy of the highest saddle, from the surface before it", "eV": {"r²SCAN+rVV10": 1.79, "HSE06-D3(BJ)": 2.0, "optB88-vdW": 1.7, "rev-vdW-DF2": 1.67, "ωB97M-V": 2.23}, "agreement": "The slab's 5 methods with dispersion agree on the sign, and span 0.56 eV, or 31% of r²SCAN+rVV10's value."}, {"quantity": "reaction energy with all the products on the surface, from the surface before it", "eV": {"r²SCAN+rVV10": 0.95, "HSE06-D3(BJ)": 1.07, "optB88-vdW": 0.87, "rev-vdW-DF2": 0.92, "ωB97M-V": 0.99}, "agreement": "The slab's 5 methods with dispersion agree on the sign, and span 0.20 eV, or 21% of r²SCAN+rVV10's value."}, {"quantity": "reaction energy with the by-product in the gas, from the surface before it", "eV": {"r²SCAN+rVV10": 1.48, "HSE06-D3(BJ)": 1.63, "optB88-vdW": 1.55, "rev-vdW-DF2": 1.39, "ωB97M-V": 1.57}, "agreement": "The slab's 5 methods with dispersion agree on the sign, and span 0.24 eV, or 16% of r²SCAN+rVV10's value."}, {"quantity": "desorption energy of the by-product, which includes the surface's relaxation afterwards, with no barrier searched for", "eV": {"r²SCAN+rVV10": 0.53, "HSE06-D3(BJ)": 0.56, "optB88-vdW": 0.68, "rev-vdW-DF2": 0.48, "ωB97M-V": 0.59}, "agreement": "The slab's 5 methods with dispersion agree on the sign, and span 0.20 eV, or 38% of r²SCAN+rVV10's value."}], "notes": ["HSE06-D3(BJ)'s values are less sure, since the program warned of the surface before the step, the saddle, the path's end and the surface after the step (dispersion reference change)."], "states": [{"state": "the path's start", "is": "a minimum", "energy_eV": 0.14, "lengths_Å": {"H119–O51": 2.34, "S112–C111": 1.83, "C110–H119": 1.09}}, {"state": "the saddle", "is": "a saddle", "energy_eV": 1.79, "lengths_Å": {"H119–O51": 1.16, "S112–C111": 2.31, "C110–H119": 1.41}, "angles_deg": {"C110–H119–O51": 172}, "imaginary_wavenumber_per_cm": 901, "bonded_neighbours_Å": {"O51": "H119 1.16, W44 1.80", "C110": "H118 1.09, C111 1.40, C109 1.51", "C111": "H120 1.08, H121 1.09, C110 1.40", "S112": "W44 2.19", "H119": "O51 1.16"}, "bader_charges_e": {"O51": -0.96, "C110": -0.11, "C111": -0.03, "S112": -0.53, "H119": 0.44}, "gap_eV": {"r²SCAN+rVV10": 1.29, "HSE06-D3(BJ)": 1.96}, "dipole_e_Å": 1.53}, {"state": "the path's end", "is": "a minimum", "energy_eV": 0.95, "lengths_Å": {"H119–O51": 0.97, "S112–C111": 3.4, "C110–H119": 2.55}, "bonded_neighbours_Å": {"O51": "H119 0.97, W44 1.88", "C110": "H118 1.09, C111 1.33, C109 1.49", "C111": "H120 1.08, H121 1.08, C110 1.33", "S112": "W44 2.14", "H119": "O51 0.97"}, "bader_charges_e": {"O51": -1.11, "C110": -0.06, "C111": -0.07, "S112": -0.59, "H119": 0.6}, "gap_eV": {"r²SCAN+rVV10": 1.3, "HSE06-D3(BJ)": 1.97}, "dipole_e_Å": 1.37}, {"state": "the surface after the step", "is": "a minimum", "lengths_Å": {"H119–O51": 0.96}, "bonded_neighbours_Å": {"O51": "H119 0.96, W44 1.89", "S112": "W44 2.14", "H119": "O51 0.96"}, "bader_charges_e": {"O51": -1.11, "S112": -0.61, "H119": 0.61}, "gap_eV": {"r²SCAN+rVV10": 1.25, "HSE06-D3(BJ)": 1.93}, "band_edges_from_the_vacuum_eV": {"r²SCAN+rVV10": {"highest_filled": -5.5, "lowest_empty": -4.25}, "HSE06-D3(BJ)": {"highest_filled": -5.95, "lowest_empty": -4.02}}, "dipole_e_Å": 1.3}, {"state": "the leaving gas", "is": "a molecule of C₄H₈", "bonded_neighbours_Å": {"C110": "H118 1.09, C111 1.33, C109 1.49", "C111": "H120 1.08, H121 1.08, C110 1.33"}, "bader_charges_e": {"C110": -0.03, "C111": -0.05}, "homo_lumo_gap_eV": {"r²SCAN+rVV10": 5.96, "HSE06-D3(BJ)": 6.55}}], "vibrations_at_its_top": {"method": "r²SCAN+rVV10, harmonic, with imaginary wavenumbers written as negative", "moving_atoms": "C4H9OS", "zero_point_energy_less_the_reactants_eV": -0.17, "wavenumbers_per_cm": [3196, 3109, 3097, 3096, 3085, 3075, 3042, 3015, 1525, 1495, 1486, 1473, 1420, 1383, 1362, 1299, 1290, 1224, 1204, 1174, 1089, 1045, 1029, 1013, 959, 888, 851, 818, 805, 559, 485, 435, 410, 323, 285, 260, 227, 199, 146, 139, 115, 107, 84, 63, -917]}, "positions_Å": {"the saddle": "W44 6.00 5.57 15.47; O51 5.48 7.15 16.14; C108 5.98 9.47 20.22; C109 6.15 9.07 18.75; C110 6.08 7.56 18.61; C111 7.21 6.75 18.76; S112 7.39 5.15 17.11; H113 5.87 10.56 20.30; H114 5.10 9.01 20.66; H115 6.85 9.16 20.81; H116 7.10 9.44 18.38; H117 5.36 9.54 18.16; H118 5.16 7.13 19.00; H119 5.79 7.42 17.24; H120 7.18 5.89 19.41; H121 8.19 7.20 18.64", "the surface after the step": "W44 6.03 5.49 15.35; O51 5.46 7.26 15.68; S112 7.32 5.36 17.05; H119 5.83 7.81 16.38"}}], "rates": {"about": "Rates are by transition-state theory, from each named method's energies on r²SCAN+rVV10's structures, with a value for each temperature. The spread is the range of the methods' logarithms. rev-vdW-DF2 and optB88-vdW are close kin, so their agreement shows little. Gases are ideal, with their translation, rigid rotation, symmetry number and spin. Calculated vibrations are r²SCAN+rVV10's harmonic ones, of the whole molecule and of the surface's light atoms that it engages. A small imaginary one counts as real, and any under 50 cm⁻¹ is raised to that. Every site is taken to cover 0.2 nm², to match the calculated one, to ignore its neighbours and to trap each molecule that strikes it while it's empty. Desorption follows from that by detailed balance. “At once” marks a constant over kT/h, about 10¹³ s⁻¹, where this theory fails and no spread is given. A reaction's rate is how fast an unreacted site is converted for good, if that were its only reaction. A layer's group that leaves as a molecule counts as lost only once it's in the gas. Tunnelling, other conformers and a weakly bound molecule's free gliding are left out, so the spread isn't the whole error. These are single steps on an ideal face, and not rates of growth.", "celsius": [150, 250, 350, 450], "reactions": [{"equation": "C₄H₉S* → C₄H₈ + S* + H*", "vibrations": "calculated", "over_its_transition_state": {"log10_prefactor_per_second_at_250_C": 12.7, "arrhenius_activation_energy_eV_at_250_C": {"r²SCAN+rVV10": 1.66, "rev-vdW-DF2": 1.54, "optB88-vdW": 1.57, "HSE06-D3(BJ)": 1.87, "ωB97M-V": 2.09}, "log10_rate_constant_per_second": {"r²SCAN+rVV10": [-7.0, -3.2, -0.7, 1.2], "rev-vdW-DF2": [-5.6, -2.1, 0.3, 2.0], "optB88-vdW": [-6.0, -2.4, 0.0, 1.8], "HSE06-D3(BJ)": [-9.5, -5.2, -2.4, -0.3], "ωB97M-V": [-12.2, -7.4, -4.2, -1.8], "spread": [6.6, 5.3, 4.5, 3.8]}}, "log10_reverse_rate_constant_per_second": {"r²SCAN+rVV10": [2.6, 4.3, 5.4, 6.2], "rev-vdW-DF2": [3.6, 5.1, 6.0, 6.8], "optB88-vdW": [2.6, 4.3, 5.4, 6.2], "HSE06-D3(BJ)": [1.5, 3.3, 4.6, 5.5], "ωB97M-V": [-2.2, 0.4, 2.1, 3.4], "spread": [5.8, 4.7, 3.9, 3.4]}, "desorption_of_its_by_product": {"log10_prefactor_per_second_at_250_C": 16.8, "arrhenius_activation_energy_eV_at_250_C": {"r²SCAN+rVV10": 0.41, "optB88-vdW": 0.56, "HSE06-D3(BJ)": 0.45, "ωB97M-V": 0.47}, "log10_rate_constant_per_second": {"r²SCAN+rVV10": [11.8, 12.8, "at once", "at once"], "rev-vdW-DF2": [12.4, "at once", "at once", "at once"], "optB88-vdW": [10.0, 11.3, 12.2, 12.8], "HSE06-D3(BJ)": [11.4, 12.4, "at once", "at once"], "ωB97M-V": [11.1, 12.2, 12.9, "at once"], "spread": [2.4, null, null, null]}}, "log10_rate_per_site_per_second": {"r²SCAN+rVV10": [-7.0, -3.2, -0.7, 1.2], "rev-vdW-DF2": [-5.6, -2.1, 0.3, 2.0], "optB88-vdW": [-6.0, -2.4, 0.0, 1.8], "HSE06-D3(BJ)": [-9.5, -5.2, -2.4, -0.3], "ωB97M-V": [-12.2, -7.4, -4.2, -1.8], "spread": [6.6, 5.3, 4.5, 3.8]}}]}, "notes_on_the_results": {"doubts": ["The layer is crowded, in that its weakest molecule gains 0.5 eV less than a lone one in r²SCAN+rVV10. Any one molecule's loss can relieve that, so a fast loss may only thin the layer.", "D3's coefficients for W switch near these structures, by a step of about 0.13 eV for each such atom, so HSE06-D3(BJ)'s values are less sure."]}, "run_times": ["r²SCAN+rVV10 relaxation, with the learned potential PET-MAD choosing the steps, 2 runs (165 to 177 atoms): 327 to 338 s each on 16 vCPUs (AMD EPYC, Intel Xeon).", "r²SCAN+rVV10 single point, with a search for lower electronic states, 5 runs (165 to 177 atoms): 123 to 1,078 s each on 16 vCPUs (AMD EPYC, Intel Xeon).", "search for the step's paths with the learned potential PET-MAD and D3(BJ) (177 atoms): 4,096 s on 32 vCPUs (Intel Xeon).", "r²SCAN+rVV10 search for saddles and their ends in the DFT code, with the learned potential PET-MAD choosing the steps (177 atoms): 3,901 s on 16 vCPUs (AMD EPYC).", "r²SCAN+rVV10 relaxation of a molecule in the DFT code, with the learned potential PET-MAD choosing the steps (12 atoms): 69 s on 8 vCPUs (Intel Xeon).", "r²SCAN+rVV10 single point of a molecule in the DFT code, with a search for lower electronic states (12 atoms): 104 s on 8 vCPUs (Intel Xeon).", "rev-vdW-DF2 single point of a molecule in the DFT code, with a search for lower electronic states (12 atoms): 47 s on 8 vCPUs (Intel Xeon).", "optB88-vdW single point of a molecule in the DFT code, with a search for lower electronic states (12 atoms): 64 s on 8 vCPUs (Intel Xeon).", "HSE06-D3(BJ) single point of a molecule in the DFT code, with a search for lower electronic states (12 atoms): 68 s on 8 vCPUs (Intel Xeon).", "ωB97M-V single point of a molecule in the DFT code, with a search for lower electronic states (12 atoms): 224 s on 8 vCPUs (Intel Xeon).", "rev-vdW-DF2 single point, with a search for lower electronic states (177 atoms): 72 s on 16 vCPUs (AMD EPYC).", "optB88-vdW single point, with a search for lower electronic states (177 atoms): 70 s on 16 vCPUs (AMD EPYC).", "HSE06-D3(BJ) single point, with a search for lower electronic states (177 atoms): 27 s on one H100.", "a run of the DFT code that needed more memory, 2 runs (177 atoms): 1,068 to 7,895 s each on 16 vCPUs (AMD EPYC, Intel Xeon).", "ωB97M-V single point, with a search for lower electronic states (177 atoms): 1,597 s on 32 vCPUs (AMD EPYC).", "rev-vdW-DF2 single points on 3 structures in the DFT code, with a search for lower electronic states (177 atoms): 401 s on 16 vCPUs (Intel Xeon).", "optB88-vdW single points on 3 structures in the DFT code, with a search for lower electronic states (177 atoms): 253 s on 16 vCPUs (AMD EPYC).", "HSE06-D3(BJ) single points on 3 structures in the DFT code, with a search for lower electronic states (177 atoms): 1,591 s on 16 vCPUs (AMD EPYC).", "ωB97M-V single points on 3 structures in the DFT code, with a search for lower electronic states (177 atoms): 5,201 s on 32 vCPUs (AMD EPYC).", "r²SCAN+rVV10 force constants by finite differences in the DFT code, 7 runs (165 to 177 atoms): 242 to 1,108 s each on 16 vCPUs (AMD EPYC, Intel Xeon).", "r²SCAN+rVV10 force constants by finite differences in the DFT code (12 atoms): 432 s on 8 vCPUs (Intel Xeon)."]}